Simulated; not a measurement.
{"formula": "Mg2CrNb2O8", "space_group": "C2/c", "property": "spontaneous polarisation and its reversal", "method": {"name": "the symmetry of the structure as r²SCAN+U (U = 1 eV on Cr) relaxed it, within 0.03 Å", "program": "dft", "known_error": "A shallow polar well can be lost in this method, as that of SbSI, a real ferroelectric, was in our tests."}, "notes": ["The remaining notes are on the crystal's structure and ground state.", "In our tests on oxides, the gap in r²SCAN with a U missed measured ones by 0.5 eV on average, and was about as often too wide as too narrow.", "r²SCAN+U can choose the wrong magnetic order, or give one to a crystal that really has none."], "structure": {"cell": {"a": 19.036, "b": 5.975, "c": 5.13, "beta": 90.6}, "sites": [["Mg", "8f", 0.2291, 0.1407, 0.2468], ["Cr", "4e", 0, 0.1491, 0.25], ["Nb", "8f", 0.1167, 0.3349, 0.7414], ["O", "8f", 0.0583, 0.1323, 0.5774], ["O", "8f", 0.0719, 0.3882, 0.0745], ["O", "8f", 0.1878, 0.3969, 0.4528], ["O", "8f", 0.1909, 0.1451, 0.8816]], "relaxed_in": "r²SCAN+U (U = 1 eV on Cr)", "starting_structure": "a calculated one from the Materials Project"}, "values": {"spontaneous_polarisation_μC_per_cm2": 0}, "ground_state": {"method": "r²SCAN+U", "program": "dft", "energy_above_hull_meV_per_atom": 61, "magnetic_order": "antiferromagnetic"}, "notes_on_the_results": {"notes": ["The polar starting structure relaxes into one that isn't polar, and so has nothing to reverse.", "The remaining notes are on the crystal's structure and ground state.", "The crystal's relaxation began in space group Cc with 26 atoms in the primitive cell, and ended within 0.03 Å of the higher symmetry of space group C2/c."]}}